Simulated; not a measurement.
{"material": "amorphous SiO₂/largely crystalline HfO₂ with an oxide layer of 75% Li and 25% V", "family": "dipole layers between amorphous silica and largely crystalline hafnia", "design": {"dopant": "V", "codopant": "Li", "share": 75}, "added_cations_1e14_per_cm2": {"Li": 5.44, "V": 1.81}, "method": "Learned potentials made this structure. NEP89 quenched the two films, and PET-MAD relaxed them, and then, with every mass set to 25 u, melted the middle of the stack at 5000 K, held it at 3200 K for 4.5 ps, cooled it to 1400 K in 9 ps and then to 100 K, and relaxed it. r²SCAN at 500 eV (PAW, Γ point, dipole correction) then relaxed it for up to 12 steps, towards 0.12 eV/Å. Atoms tagged 0 stayed where the potentials put them, and those tagged 2 moved as one body. The undoped stacks' and crystalline oxides' values were calculated beforehand in the DFT code, with the same PAW files. A threshold shift is the vacuum step of a blank, which is the same stack with a layer of HfO₂, less this stack's.", "check_against_measurements": "This method missed its check: for six elements, differences between mean shifts were 0.32 V off, where 0.25 was allowed and predicting no change gives 0.44. That supports a large change's direction, and not its size. The other quantities are unchecked. No measured shift was compared for Li. No measured shift was compared for V.", "limits": "There is no silicon channel, gate metal or fixed charge, and the layer was put at the interface by hand. The potentials have no explicit long-range electrostatics. PET-MAD's energies favour large dipoles more than r²SCAN's do, so it probably exaggerates differences between layers. The slab's free faces can set its gap. The melt's height is fixed by an assumed volume for each oxide, which the added thickness mostly repeats.", "note": "This is one small glass. Its step scatters from glass to glass by 0.6 to 1.2 V, depending on the layer, so only the mean of many is a prediction. A state's shares are as the DFT code divides it among the atoms, and another division would give other shares.", "zero_of_the_shifts": "The blank only adds HfO₂ to HfO₂, which should shift nothing, yet its vacuum step lies 0.26 ± 0.05 V from that of the stack with no layer, for an unknown cause. So the zero of these shifts is unsure by about that much, and those from the blank were mostly more negative than the measured ones.", "threshold_shift_of_all_cells_V": {"mean": -0.813, "standard_error": 0.087, "cells": 126, "mean_from_the_stack_with_no_layer": -0.547}, "r2SCAN": {"vacuum_step_hafnia_less_silica_eV": -1.4, "slab_gap_eV": 1.375, "highest_filled_state_shares": {"O": 0.93, "Si": 0.04, "Hf": 0.0, "V": 0.0, "Li": 0.03}, "lowest_empty_state_shares": {"O": 0.28, "Si": 0.01, "Hf": 0.01, "V": 0.7, "Li": 0.0}, "threshold_shift_V": -0.391, "largest_force_left_eV_per_angstrom": 0.065, "dopants": {"Li": {"effective_coordination_number": 2.95, "oxygen_bond_angstrom": 1.936, "share_of_its_oxygens_on_Si": 0.47, "share_of_its_oxygens_on_Hf": 0.76}, "V": {"effective_coordination_number": 3.89, "oxygen_bond_angstrom": 1.738, "share_of_its_oxygens_on_Si": 0.25, "share_of_its_oxygens_on_Hf": 0.75}}, "Si_O_Si_bridges": 42, "oxygens_on_one_Si": 12, "O_O_bonds": 0}, "structure_from_the_learned_potentials": {"cell_angstrom": [10.5, 10.5, 28.0], "elements": "O O Si O Si O Si O O O O Si O Si O O Si O O O O O O Si O O O O Si O O O Si Si Si O O Si O O Si O Si O O Si Si O O Si O Si Si O Si Si O O O O O O O O O O O Si O O Si Si Hf O O Hf O Hf Hf O O O O O O Hf O Hf O O O O O Hf Hf O Hf Hf O O Hf Hf O O Hf Hf Hf O O Hf O Hf O O O O O O Hf Hf O O O Hf O Hf O O O O O O O O O O O O Hf O O O Hf Hf V O O Li Li Li O Li O V Li O Li O O O", "tags": "1110001100010010101011111100111101111010010011000101000010111001101101012222221122122222112122221221112112112121112222121212112111211111211211211111111111111111", "positions_angstrom": [[6.913, 3.029, 10.492], [2.804, 5.473, 9.936], [0.584, 7.822, 12.242], [10.055, 2.446, 8.949], [4.059, 4.326, 5.999], [10.076, 6.903, 7.791], [2.631, 6.826, 10.754], [8.775, 10.108, 12.674], [9.13, 8.247, 5.913], [6.52, 6.773, 7.754], [8.006, 0.011, 5.845], [7.218, 6.344, 13.895], [5.602, 4.932, 5.934], [1.937, 6.441, 5.692], [1.629, 7.611, 9.685], [5.473, 0.71, 6.582], [3.632, 3.454, 15.622], [7.048, 4.171, 7.986], [7.65, 6.541, 12.356], [9.766, 10.467, 7.698], [8.573, 0.239, 10.142], [5.354, 8.228, 9.55], [2.297, 0.735, 10.366], [3.375, 1.551, 9.45], [5.231, 4.749, 9.637], [0.124, 7.938, 13.804], [3.003, 5.303, 5.153], [2.064, 6.485, 7.317], [7.703, 10.343, 11.464], [7.993, 0.941, 19.202], [2.954, 3.119, 9.599], [2.788, 9.28, 17.17], [3.913, 1.186, 6.426], [8.394, 6.695, 10.945], [6.837, 4.322, 9.576], [6.102, 7.464, 14.183], [9.872, 7.23, 11.344], [9.46, 9.825, 6.208], [7.987, 5.33, 10.161], [7.665, 1.368, 8.039], [1.809, 9.397, 5.949], [7.995, 7.81, 9.839], [6.841, 5.403, 6.931], [6.835, 9.361, 7.958], [8.488, 6.707, 14.926], [1.501, 1.538, 14.22], [6.793, 7.977, 8.813], [0.389, 10.054, 5.424], [3.007, 0.001, 5.716], [5.038, 8.653, 11.079], [3.948, 2.685, 5.707], [3.728, 4.478, 9.096], [1.074, 7.456, 8.152], [0.328, 6.162, 5.386], [9.141, 1.09, 8.714], [9.542, 6.713, 6.264], [4.047, 7.349, 11.376], [3.537, 4.511, 7.48], [6.674, 0.999, 11.942], [4.908, 2.817, 12.388], [1.723, 6.676, 12.094], [3.166, 1.264, 7.871], [1.465, 8.93, 7.512], [4.001, 9.807, 11.625], [10.46, 8.31, 16.483], [2.218, 7.992, 5.187], [0.09, 2.132, 13.716], [5.774, 2.14, 11.246], [8.254, 5.712, 6.151], [4.882, 1.442, 10.012], [6.946, 0.243, 7.088], [2.476, 10.376, 11.743], [9.819, 8.839, 22.409], [2.815, 2.342, 20.84], [8.064, 4.746, 22.836], [8.068, 0.932, 21.321], [9.813, 2.344, 20.838], [4.566, 0.932, 21.324], [2.792, 7.92, 18.734], [0.999, 3.666, 18.417], [2.816, 7.59, 20.824], [1.067, 9.984, 22.841], [4.872, 10.168, 15.413], [8.07, 9.988, 22.842], [9.817, 5.062, 21.021], [6.318, 8.841, 22.413], [6.316, 10.316, 21.032], [1.069, 6.177, 21.304], [4.061, 4.952, 15.144], [6.186, 4.462, 17.127], [4.564, 9.987, 22.847], [2.785, 6.599, 17.159], [9.822, 7.59, 20.821], [2.818, 3.595, 22.422], [6.316, 3.598, 22.417], [8.065, 2.302, 22.793], [2.622, 2.431, 18.725], [9.815, 3.596, 22.42], [9.818, 10.316, 21.025], [9.812, 6.084, 17.467], [6.362, 8.127, 18.794], [8.072, 4.954, 17.766], [4.568, 2.3, 22.797], [7.901, 6.574, 19.131], [9.814, 7.729, 18.711], [1.067, 0.931, 21.32], [1.215, 5.319, 17.444], [8.312, 8.981, 18.438], [1.067, 7.541, 22.78], [9.244, 0.529, 14.34], [1.067, 4.74, 22.837], [4.35, 0.038, 17.421], [4.623, 6.434, 19.026], [8.061, 9.831, 15.458], [6.317, 5.063, 21.016], [8.07, 7.548, 22.775], [6.312, 2.343, 20.837], [2.819, 5.06, 21.023], [6.336, 8.919, 15.529], [8.068, 6.181, 21.302], [8.289, 3.626, 18.99], [4.568, 4.744, 22.838], [8.659, 3.988, 16.082], [2.817, 8.838, 22.412], [1.18, 1.071, 19.104], [6.94, 3.181, 15.435], [1.063, 2.297, 22.794], [5.986, 7.338, 16.909], [7.105, 1.694, 16.951], [6.328, 9.829, 17.517], [6.319, 7.593, 20.823], [6.73, 4.825, 14.141], [3.287, 3.901, 17.216], [2.342, 2.79, 14.865], [2.457, 0.852, 13.061], [7.96, 1.968, 14.299], [4.57, 7.547, 22.775], [9.632, 0.65, 17.101], [4.665, 5.765, 17.023], [2.817, 10.315, 21.028], [0.654, 5.735, 15.376], [4.422, 1.376, 19.004], [4.567, 6.179, 21.302], [1.08, 10.44, 17.328], [7.99, 0.398, 17.634], [1.286, 9.266, 11.895], [6.536, 9.091, 11.586], [6.731, 2.531, 19.006], [9.86, 3.659, 14.657], [4.723, 1.336, 13.789], [0.929, 8.958, 18.811], [9.91, 2.704, 19.044], [4.918, 2.506, 15.399], [10.178, 7.129, 15.289], [0.934, 3.141, 9.667], [2.664, 1.274, 17.061], [4.958, 4.428, 13.328], [1.179, 6.43, 19.155], [4.506, 9.052, 18.959], [0.898, 0.34, 15.184]]}, "structure_after_r2SCAN": {"cell_angstrom": [10.5, 10.5, 28.0], "elements": "O O Si O Si O Si O O O O Si O Si O O Si O O O O O O Si O O O O Si O O O Si Si Si O O Si O O Si O Si O O Si Si O O Si O Si Si O Si Si O O O O O O O O O O O Si O O Si Si Hf O O Hf O Hf Hf O O O O O O Hf O Hf O O O O O Hf Hf O Hf Hf O O Hf Hf O O Hf Hf Hf O O Hf O Hf O O O O O O Hf Hf O O O Hf O Hf O O O O O O O O O O O O Hf O O O Hf Hf V O O Li Li Li O Li O V Li O Li O O O", "tags": "1110001100010010101011111100111101111010010011000101000010111001101101012222221122122222112122221221112112112121112222121212112111211111211211211111111111111111", "positions_angstrom": [[6.852, 3.002, 10.493], [2.739, 5.407, 9.944], [0.517, 7.739, 12.153], [10.055, 2.446, 8.949], [4.059, 4.326, 5.999], [10.076, 6.903, 7.791], [2.624, 6.779, 10.742], [8.725, 9.942, 12.593], [9.13, 8.247, 5.913], [6.52, 6.773, 7.754], [8.006, 0.011, 5.845], [6.999, 6.264, 13.695], [5.602, 4.932, 5.934], [1.937, 6.441, 5.692], [1.671, 7.609, 9.673], [5.473, 0.71, 6.582], [3.353, 3.319, 15.4], [7.048, 4.171, 7.986], [7.684, 6.548, 12.278], [9.766, 10.467, 7.698], [8.573, 0.2, 10.102], [5.325, 8.201, 9.503], [2.247, 0.658, 10.291], [3.346, 1.511, 9.445], [5.191, 4.725, 9.638], [-0.143, 7.812, 13.643], [3.003, 5.303, 5.153], [2.064, 6.485, 7.317], [7.681, 10.264, 11.395], [7.727, 0.788, 18.863], [2.938, 3.078, 9.61], [2.453, 9.166, 16.889], [3.913, 1.186, 6.426], [8.405, 6.638, 10.863], [6.793, 4.286, 9.565], [5.813, 7.335, 13.875], [9.931, 7.05, 11.168], [9.46, 9.825, 6.208], [7.957, 5.282, 10.118], [7.665, 1.368, 8.039], [1.809, 9.397, 5.949], [8.002, 7.801, 9.819], [6.841, 5.403, 6.931], [6.835, 9.361, 7.958], [8.154, 6.636, 14.842], [1.273, 1.433, 13.998], [6.793, 7.977, 8.813], [0.389, 10.054, 5.424], [3.007, 0.001, 5.716], [5.0, 8.576, 11.041], [3.948, 2.685, 5.707], [3.692, 4.444, 9.093], [1.074, 7.456, 8.152], [0.328, 6.162, 5.386], [9.141, 1.09, 8.714], [9.542, 6.713, 6.264], [4.072, 7.233, 11.334], [3.537, 4.511, 7.48], [6.669, 0.924, 11.872], [4.872, 2.697, 12.405], [1.733, 6.667, 12.098], [3.166, 1.264, 7.871], [1.465, 8.93, 7.512], [3.907, 9.689, 11.568], [10.182, 8.224, 16.272], [2.218, 7.992, 5.187], [-0.129, 1.954, 13.424], [5.746, 2.065, 11.238], [8.254, 5.712, 6.151], [4.846, 1.38, 10.012], [6.946, 0.243, 7.088], [2.389, 10.278, 11.65], [9.498, 8.715, 22.098], [2.495, 2.218, 20.529], [7.744, 4.622, 22.525], [7.747, 0.808, 21.01], [9.493, 2.22, 20.526], [4.246, 0.808, 21.013], [2.47, 7.8, 18.429], [0.671, 3.531, 18.099], [2.495, 7.466, 20.513], [0.746, 9.86, 22.53], [4.529, 10.03, 15.108], [7.75, 9.864, 22.531], [9.497, 4.938, 20.71], [5.997, 8.716, 22.102], [5.995, 10.192, 20.721], [0.748, 6.053, 20.993], [3.822, 4.786, 14.879], [5.888, 4.341, 16.824], [4.243, 9.863, 22.536], [2.488, 6.48, 16.857], [9.502, 7.466, 20.51], [2.497, 3.471, 22.111], [5.996, 3.474, 22.106], [7.744, 2.178, 22.482], [2.292, 2.309, 18.435], [9.495, 3.472, 22.108], [9.498, 10.192, 20.714], [9.518, 5.976, 17.144], [6.066, 8.015, 18.494], [7.771, 4.83, 17.442], [4.248, 2.176, 22.486], [7.592, 6.446, 18.825], [9.504, 7.611, 18.41], [0.747, 0.807, 21.008], [0.923, 5.187, 17.145], [7.994, 8.841, 18.114], [0.746, 7.417, 22.469], [9.066, 0.393, 14.279], [0.747, 4.616, 22.526], [4.017, -0.07, 17.12], [4.309, 6.279, 18.742], [7.695, 9.717, 15.224], [5.996, 4.939, 20.705], [7.749, 7.424, 22.464], [5.992, 2.218, 20.526], [2.498, 4.936, 20.712], [5.993, 8.789, 15.231], [7.747, 6.056, 20.991], [7.979, 3.5, 18.665], [4.248, 4.62, 22.527], [8.32, 3.881, 15.761], [2.496, 8.714, 22.101], [0.827, 0.964, 18.813], [6.614, 3.072, 15.099], [0.742, 2.173, 22.483], [5.66, 7.228, 16.615], [6.804, 1.589, 16.653], [6.001, 9.732, 17.225], [5.998, 7.469, 20.512], [6.492, 4.743, 13.833], [2.998, 3.795, 16.981], [2.036, 2.719, 14.66], [2.364, 0.783, 12.944], [7.826, 1.886, 14.126], [4.25, 7.423, 22.464], [9.314, 0.526, 16.662], [4.371, 5.644, 16.761], [2.496, 10.191, 20.717], [0.386, 5.637, 15.114], [4.1, 1.244, 18.712], [4.247, 6.055, 20.992], [0.754, 10.31, 17.076], [7.65, 0.269, 17.285], [1.179, 9.204, 11.829], [6.482, 9.038, 11.542], [6.424, 2.409, 18.683], [9.32, 3.336, 14.201], [4.355, 1.12, 13.7], [0.618, 8.842, 18.573], [9.584, 2.568, 18.725], [4.599, 2.31, 15.272], [9.879, 6.999, 15.114], [0.926, 3.158, 9.68], [2.331, 1.154, 16.792], [4.679, 4.443, 13.095], [0.864, 6.297, 18.848], [4.195, 8.913, 18.644], [0.69, 0.205, 14.934]]}, "run_times": ["melt and quench of 2 cells with the learned potential PET-MAD, 64 runs (160 atoms): 2,052 to 5,844 s each on 4 vCPUs (AMD EPYC, Intel Xeon).", "r²SCAN relaxation, 127 runs (160 atoms): 99 to 671 s each on 16 vCPUs (AMD EPYC, Intel Xeon).", "HSE06 single point, 4 runs (160 atoms): 463 to 882 s each on 16 vCPUs (AMD EPYC, Intel Xeon)."]}